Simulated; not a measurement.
{"formula": "CaZrSi2O7", "space_group": "C2", "property": "electronic permittivity and Born charges", "method": {"name": "HSE06 perturbation theory, with the ions held, on the structure from r²SCAN", "program": "dft", "known_error": "In our tests of HSE06 on 19 crystals without moments, the electronic permittivity was typically 2% from the measured one, and at worst 35% too low."}, "notes": ["The indices and the reflectance, at normal incidence, hold well below the gap and above the vibrations, and the polarisability is by Clausius and Mossotti's relation. A single permittivity is a mean over directions, and the single index and the reflectance follow from the mean electronic permittivity. The principal indices are listed lowest first, and the birefringence is their spread.", "Tensors have x along a and y in the plane of a and b, and a Born tensor is that of the atom at its site's listed position, with a row for each direction of the field. An element's sites are numbered in the structure's order.", "The structure's stability wasn't tested in HSE06.", "The remaining notes are on the crystal's structure and ground state.", "The gap in r²SCAN is typically 20 to 30% too narrow, by our tests."], "values": {"electronic_permittivity": 3.05, "refractive_index": 1.75, "principal_refractive_indices": [1.721, 1.753, 1.763], "birefringence": 0.041, "reflectance_below_the_gap": 0.074, "electronic_polarisability_Å3_per_formula_unit": 13.2, "electronic_permittivity_tensor": [[3.09, 0, 0.04], [0, 3.07, 0], [0.04, 0, 2.97]], "born_charges_e": [{"site": "Ca", "mean": 2.42, "tensor": [[2.6, 0, 0.2], [0, 2.57, 0], [0.14, 0, 2.1]]}, {"site": "Zr", "mean": 5.03, "tensor": [[5.24, 0, 0.1], [0, 5.1, 0], [0.22, 0, 4.74]]}, {"site": "Si", "mean": 3.58, "tensor": [[3.59, -0.48, -0.02], [-0.29, 3.43, -0.42], [-0.06, -0.13, 3.72]]}, {"site": "O1", "mean": -1.96, "tensor": [[-3.07, 0, 0.47], [0, -1.33, 0], [0.5, 0, -1.47]]}, {"site": "O2", "mean": -2.1, "tensor": [[-1.67, -0.26, -0.66], [-0.25, -2.06, -0.42], [-0.66, -0.42, -2.56]]}, {"site": "O3", "mean": -2.13, "tensor": [[-1.74, 0.62, -0.31], [0.63, -2.71, 1.04], [-0.36, 0.96, -1.93]]}, {"site": "O4", "mean": -2.1, "tensor": [[-2.56, -0.38, 0.61], [-0.26, -1.83, 0.55], [0.64, 0.6, -1.92]]}]}, "measured": ["Measured: refractive index 1.736 (gittinsite, at 589 nm)."], "structure": {"cell": {"a": 6.855, "b": 8.675, "c": 4.69, "beta": 101.52}, "sites": [["Ca", "2a", 0, 0, 0], ["Zr", "2a", 0, 0.6084, 0], ["Si", "4c", 0.2132, 0.2858, 0.4186], ["O", "2b", 0, 0.2338, 0.5], ["O", "4c", 0.1247, 0.7929, 0.2802], ["O", "4c", 0.1909, 0.4469, 0.2366], ["O", "4c", 0.235, 0.6464, 0.7872]], "relaxed_in": "r²SCAN", "starting_structure": "a measured one from the Crystallography Open Database"}, "ground_state": {"method": "r²SCAN", "program": "dft", "energy_above_hull_meV_per_atom": 9, "magnetic_order": "none"}, "run_times": {"this_property": ["HSE06 single point (11 atoms, 24 k-points): 9 s on 16 vCPUs (AMD EPYC).", "HSE06 DFPT permittivity and Born charges with their ground state (11 atoms, 24 k-points, 64-point k-mesh for the field's response in a reduced basis, 3×3×3 k-mesh for the exact exchange in that response): 14 min on 32 vCPUs (AMD EPYC).", "Together these used 7.6 vCPU-hours."]}}